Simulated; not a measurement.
{"formula": "Bi2Te3", "space_group": "R-3m", "property": "a dopant's or impurity's charge states, levels and formation energy", "of": {"defect": "Mn on Bi's site"}, "series": ["Guests on Bi's site in Bi2Te3 (R-3m)", "Mn on Bi's site in different crystals"], "results": {"r²SCAN+rVV10": {"method": {"name": "r²SCAN+rVV10 supercell at one k-point, searched from several starting structures in PBEsol, corrected for its size, and set against HSE06's band edges, with the energies of the states that are stable or nearly so from a larger supercell of 95 atoms at four k-points", "program": "VASP 6.6.1 for the supercells and the alignment of the band edges, and our DFT code for the host's permittivities, gap in HSE06 and competing phases, with our own scripts for the search, the relaxations and the size correction", "known_error": "As it's run here, against 45 measured levels of 3d metals on a site (19 in Si or Ge), this method was 0.21 eV off on average, or 17% of the gap (101% at worst), and mostly too high, where guessing mid-gap is 24% off. Any that it didn't find in the gap (8) count as at its edge. That missed our pass mark, since it often mistook the change from one guest to another. As it's run here, 30 levels of 3d metals were 0.19 eV from measured ones on average, or 22% of their mean depth, and mostly too high. Any that it didn't find in the gap (1) count as at its edge. For impurities of all sorts it missed our pass mark in Ge, since it lacked over a fifth of the levels and it often mistook the change from one guest to another: 29 levels were 24% of the gap off on average, and mostly too high. The tests of the method as it's run here weren't blind: the calculation, and our rules for which values count, were refined after results on those cases had been seen, though nothing was fitted to them. With earlier builds and no larger supercell, a blind test passed our mark on 28 levels of Ti to Cu, nearly all in tetrahedral semiconductors, whose depths were 0.18 eV from measured ones on average (21% of the mean depth), though both in gaps of over 3.5 eV were 0.8 eV too high. Formation energies were checked only for 8 interstitial 3d metals in Si, and were 0.43 eV (16%) from measured ones on average, and mostly too low.", "formation_energies": "They are VASP's, all shifted by under 0.01 eV, which is our DFT code's difference from it on single points at a charge of −1, each with its own elements. That is because VASP's PAW files here are lighter."}, "values": {"host_band_gap_in_HSE06_eV": 0.84, "stable_charges": [0, -1], "further_charges_may_be_stable": true, "transition_levels": [{"charges": "0/-1", "above_valence_band_eV": 0.07, "below_conduction_band_eV": 0.78}], "formation_energy_with_fermi_level_at_valence_band_top_eV": {"0": 0.66, "-1": 0.73}, "formation_energy_with_fermi_level_in_mid_gap_eV": 0.31, "growth_for_these_energies": {"favours_the_defect": "most", "chemical_potentials_from_elements_at_0_K_eV": {"Mn": -1.18, "Bi": -0.55}, "in_equilibrium_with": ["solid MnTe₂ from the Materials Project", "solid MnTe from our own calculations"]}, "unpaired_electrons": {"0": 4, "-1": 5}}, "bader_charges": {"method": "Bader's partition of r²SCAN+rVV10's density in our DFT code, on VASP's structures and spins, in units of e. They are usually much smaller than formal charges.", "by_the_cell's_charge": {"0": {"guest": 0.98, "atom_that_it_replaces": 0.75, "nearest_neighbours": [{"element": "Te", "count": 6, "mean_charge": -0.58, "in_the_perfect_crystal": -0.54}]}, "−1": {"guest": 1.0, "atom_that_it_replaces": 0.75, "nearest_neighbours": [{"element": "Te", "count": 6, "mean_charge": -0.64, "in_the_perfect_crystal": -0.54}]}}}, "second_code": {"method": "Our DFT code repeated the stable states in r²SCAN+rVV10 as single points on VASP's structures and spins, with its own PAW files and its own energies of the elements. It then searched each for a lower electronic state, with the spin free and the atoms held. The structures, the band edges, any change in a larger supercell and any hydrogen-like estimate are taken from the first calculation, so those aren't checked.", "levels_above_valence_band": {"(0/−1)": {"VASP_eV": 0.07, "dft_eV": 0.08, "difference_as_percent_of_the_gap": 1.3}}, "formation_energy_from_the_elements_in_mid_gap": {"VASP_eV": -0.32, "dft_eV": -0.32, "difference_as_percent": 0.6}, "search_by_charge": {"0": "It found no state more than 0.05 eV lower.", "−1": "It found no state more than 0.05 eV lower."}}}, "HSE06": {"method": {"name": "HSE06 supercell at one k-point, with the atoms relaxed from where r²SCAN+rVV10 left them after a search in PBEsol, and corrected for its size, with r²SCAN+rVV10's changes of energy in a larger supercell of 95 atoms at four k-points", "program": "Our DFT code, after the semilocal runs in VASP 6.6.1, with our own scripts for the search, the relaxations and the size correction", "known_error": "As it's run here, against 45 measured levels of 3d metals on a site (19 in Si or Ge), this method was 0.18 eV off on average, or 16% of the gap (101% at worst), where guessing mid-gap is 24% off. Any that it didn't find in the gap (7) count as at its edge. That missed our pass mark, since it often mistook the change from one guest to another. As it's run here, 30 levels of 3d metals were 0.18 eV from measured ones on average, or 21% of their mean depth. Any that it didn't find in the gap (5) count as at its edge. For impurities of all sorts it missed our pass mark in Ge, since it lacked over a fifth of the levels and it often mistook the change from one guest to another: 30 levels were 24% of the gap off on average, and mostly too high. The tests of the method as it's run here weren't blind: the calculation, and our rules for which values count, were refined after results on those cases had been seen, though nothing was fitted to them."}, "values": {"host_band_gap_eV": 0.86, "stable_charges": [0, -1], "further_charges_may_be_stable": true, "transition_levels": [{"charges": "0/-1", "above_valence_band_eV": null, "below_conduction_band_eV": null}]}}, "DD-RSH-CAM": {"method": {"name": "DD-RSH-CAM supercell at one k-point, with the atoms relaxed from where r²SCAN+rVV10 left them after a search in PBEsol, and also from where the other hybrid did, and corrected for its size, with r²SCAN+rVV10's changes of energy in a larger supercell of 95 atoms at four k-points", "program": "Our DFT code, after the semilocal runs in VASP 6.6.1, with our own scripts for the search, the relaxations and the size correction", "known_error": "As it's run here, against 42 measured levels of 3d metals on a site (19 in Si or Ge), this method was 0.23 eV off on average, or 19% of the gap (89% at worst), where guessing mid-gap is 24% off. Any that it didn't find in the gap (7) count as at its edge. That missed our pass mark, since it often mistook the change from one guest to another. It gave no value for 3 more. As it's run here, 27 levels of 3d metals were 0.44 eV from measured ones on average, or 51% of their mean depth. We count that as a miss. Any that it didn't find in the gap (7) count as at its edge. It gave no value for 3 more, which may be the harder ones. For impurities of all sorts it missed our pass mark in Ge, since it lacked over a fifth of the levels and it often mistook the change from one guest to another: 30 levels were 23% of the gap off on average, and mostly too high. The tests of the method as it's run here weren't blind: the calculation, and our rules for which values count, were refined after results on those cases had been seen, though nothing was fitted to them."}, "values": {"host_band_gap_eV": 0.7, "stable_charges": [0, -1], "further_charges_may_be_stable": true, "transition_levels": [{"charges": "0/-1", "above_valence_band_eV": null, "below_conduction_band_eV": null}]}}}, "agreement": "The functionals r²SCAN+rVV10, HSE06 and DD-RSH-CAM agree that this defect can turn negative (an acceptor level), and that it is stable at a charge of 0 and −1. A level counts here however deep it is, and needn't dope the crystal. Further charges may be stable in each. No level has a value in two of them. Levels that aren't settled in HSE06 and DD-RSH-CAM are left out of this comparison, and may differ more. These results aren't independent: the hybrids start from r²SCAN+rVV10's structures and spins, or from each other's, and try no other charge, and r²SCAN+rVV10 takes HSE06's band edges.", "formation_energy_from_the_elements_in_mid_gap": {"about": "The guest comes from its element at 0 K, and any atom that it replaces returns to its own, so no compound limits their chemical potentials. The Fermi level is in the middle of HSE06's gap, and each method has its own lowest charge there. The elements have r²SCAN's structures and magnetic orders in each method, but for weak moments and moves worth under 0.05 eV, and any change that r²SCAN found in a larger supercell is added in each. Unless it's noted otherwise, the r²SCAN and rev-vdW-DF2 values are VASP's, shifted by our DFT code's difference from it on single points in r²SCAN. The HSE06 value comes from the same code and supercells as its levels, with no dispersion forces. The rev-vdW-DF2 value comes from single points in VASP on r²SCAN's structures and spins, at each charge within 0.5 eV of the lowest in r²SCAN. HSE06's and rev-vdW-DF2's formation energies haven't been checked against measurements.", "r²SCAN+rVV10": {"program": "VASP, shifted towards our DFT code", "charge": -1, "energy_eV": -0.32}, "HSE06": {"no_value": "It isn't settled in this method."}, "rev-vdW-DF2": {"program": "VASP, shifted towards our DFT code", "charge": -1, "energy_eV": 0.57}, "agreement": {"on_the_sign": "they disagree", "spread_eV": 0.89, "spread_as_percent_of_the_mean_size": 200}}, "explaining_quantities": {"about": "These are for the first supercell, and the charges that came out stable, except those whose energy is only an estimate. Each functional relaxes from the last one's structure, and stops once it's predicted to gain under 8 meV more (16 in r²SCAN, after its first step), so distances may be a few hundredths of an Å off its own minimum, or still the last one's. One k-point can split bonds that should be equal, by as much as 6% for a soft centre in a narrow gap, and so a splitting of that size doesn't show a real distortion. A guest's move off its site may be false too. Orbitals are Kohn–Sham ones at the supercell's one k-point, which misses the band edges, and count from that functional's own valence-band top with no correction for the cell's charge, so they aren't transition levels. The nearest atoms needn't all be bonded.", "host_band_edges_on_r²SCAN+rVV10's_structure_with_the_mean_potentials_aligned": {"r²SCAN+rVV10": {"valence_band_top_eV": 0.0, "conduction_band_bottom_eV": 0.66}, "HSE06": {"valence_band_top_eV": -0.18, "conduction_band_bottom_eV": 0.66}}, "host_static_permittivity_in_r²SCAN_principal_values": [23.5, 102.9, 102.9], "r²SCAN+rVV10": {"moments_and_shares": "within VASP's atomic spheres", "nearest_atoms_of_the_replaced_atom_Å": {"Te": [3.05, 3.08, 3.11, 3.25, 3.27, 3.28]}, "by_charge": {"0": {"nearest_atoms_Å": {"Te": [2.76, 2.79, 2.81, 2.89, 2.96, 3.14]}, "guest_off_its_site_Å": 0.25, "largest_move_of_a_host_atom_Å": 0.5, "the_cell's_moment_μB": 4, "moment_on_the_guest_μB": 4.08, "highest_filled_orbital": {"eV": -0.27, "percent_on_the_guest": 3}, "lowest_empty_orbital": {"eV": 0.04, "percent_on_the_guest": 27}}, "-1": {"nearest_atoms_Å": {"Te": [2.89, 2.89, 2.91, 3.0, 3.06, 3.17]}, "guest_off_its_site_Å": 0.12, "largest_move_of_a_host_atom_Å": 0.26, "the_cell's_moment_μB": 5, "moment_on_the_guest_μB": 4.4, "highest_filled_orbital": {"eV": -0.26, "percent_on_the_guest": 19}, "lowest_empty_orbital": {"eV": 1.17, "percent_on_the_guest": 2}}}}, "HSE06": {"moments_and_shares": "Hirshfeld's and Voronoi's, in our DFT code", "nearest_atoms_of_the_replaced_atom_Å": {"Te": [3.05, 3.07, 3.09, 3.25, 3.27, 3.27]}, "by_charge": {"-1": {"is_settled": false, "nearest_atoms_Å": {"Te": [2.91, 2.91, 2.93, 3.02, 3.08, 3.18]}, "guest_off_its_site_Å": 0.12, "largest_move_of_a_host_atom_Å": 0.23, "the_cell's_moment_μB": 5, "moment_on_the_guest_μB": 4.63, "highest_filled_orbital": {"eV": -0.28, "percent_on_the_guest": 1}, "lowest_empty_orbital": {"eV": 1.46, "percent_on_the_guest": 1}}}}, "DD-RSH-CAM": {"moments_and_shares": "Hirshfeld's and Voronoi's, in our DFT code", "nearest_atoms_of_the_replaced_atom_Å": {"Te": [3.05, 3.08, 3.11, 3.25, 3.27, 3.28]}, "by_charge": {"-1": {"is_settled": false, "nearest_atoms_Å": {"Te": [2.94, 2.95, 2.96, 3.04, 3.1, 3.2]}, "guest_off_its_site_Å": 0.11, "largest_move_of_a_host_atom_Å": 0.2, "the_cell's_moment_μB": 5, "moment_on_the_guest_μB": 4.76, "highest_filled_orbital": {"eV": -0.31, "percent_on_the_guest": 1}, "lowest_empty_orbital": {"eV": 1.28, "percent_on_the_guest": 1}}}}}, "structure": {"host": {"relaxed_in": "r²SCAN+rVV10", "relaxed_by": "our DFT code", "cell": {"a": 4.395, "c": 31.38}, "sites": [["Bi", "6c", 0, 0, 0.3984], ["Te", "3a", 0, 0, 0], ["Te", "6c", 0, 0, 0.2137]], "starting_structure": "a measured one from the Crystallography Open Database"}, "defect_in_r²SCAN+rVV10": {"supercell_vectors_Å": [[-10.987, 3.806, 0.0], [-2.197, 6.344, -10.46], [-2.197, -8.881, -10.46]], "the_16_nearest_atoms_from_the_guest_by_charge_Å": {"0": [["Te", 1.94, -1.06, 1.65], ["Te", -1.91, 1.17, -1.67], ["Te", 0.05, 2.21, 1.73], ["Te", 0.06, -2.31, -1.73], ["Te", -2.0, -1.2, 1.82], ["Te", 2.22, 1.31, -1.81], ["Bi", -4.29, 0.01, 0.24], ["Bi", -2.12, -3.74, 0.25], ["Bi", -2.14, 3.78, 0.25], ["Bi", 2.25, -3.75, 0.18], ["Bi", 2.24, 3.79, 0.22], ["Bi", 4.42, 0.05, 0.19], ["Bi", -2.11, -1.22, -3.91], ["Bi", 0.08, 2.6, -3.87], ["Bi", 2.3, -1.23, -3.89], ["Te", -4.32, -2.5, -1.83]], "-1": [["Te", 0.02, 2.34, 1.69], ["Te", -2.03, -1.19, 1.68], ["Te", 2.08, -1.17, 1.67], ["Te", 0.05, -2.34, -1.88], ["Te", -2.04, 1.25, -1.9], ["Te", 2.17, 1.3, -1.9], ["Bi", -2.13, -3.73, 0.09], ["Bi", -4.3, 0.03, 0.09], ["Bi", 2.25, -3.72, 0.1], ["Bi", -2.15, 3.79, 0.12], ["Bi", 2.2, 3.79, 0.11], ["Bi", 4.38, 0.03, 0.1], ["Bi", -2.12, -1.21, -4.01], ["Bi", 2.28, -1.21, -4.01], ["Bi", 0.05, 2.61, -4.01], ["Te", 0.07, -2.43, 4.7]]}}}, "notes": {"on all the methods": ["Charges from +4 to −4 were calculated, in a supercell of 50 atoms whose images lie 11.6 Å apart. There, at one mean-value k-point, away from Γ, VASP relaxed 112 defect structures with PBEsol, and then, with r²SCAN+rVV10, the best at each charge that the defect held. A relaxation stops, often at its first step in the second functional, once it is predicted to gain under 4 meV more in the first or 8 meV in the second (16 after its first step), and that gain is counted. One that runs out of steps may have up to 50 meV left. The size correction (after Kumagai and Oba) uses a static permittivity of 23 to 103 by axis. Of the structures in PBEsol, 28 began from random distortions, at charges of +1, 0 and −1. Where PBEsol left other forms near the best there, the lowest few were relaxed in r²SCAN+rVV10 too. Last, four in PBEsol began from the best structure of a nearby charge. That stage found no clearly lower state that is counted.", "Only the nearest neighbours are listed, so longer bonds may be left out.", "Every value leaves out spin–orbit coupling, which in r²SCAN+rVV10 narrows the host's gap by 0.60 eV (88%).", "The host was relaxed with its symmetry kept. On a coarser k-mesh that both codes took, VASP's gap with the supercell's PAW files differs from our DFT code's in HSE06 by −0.060 eV (−7.1%), and in DD-RSH-CAM by −0.023 eV (−3.4%). The conduction-band bottom is set by our DFT code's gap, so depths below it from VASP's cells would change by as much against VASP's own.", "DD-RSH-CAM's share of exact exchange comes from the electronic permittivity in r²SCAN, and wasn't made self-consistent. Fitted to the screening in the random-phase approximation on r²SCAN's bands, its inverse range is 1.16 Å⁻¹.", "Spin–orbit coupling closes the host's gap in r²SCAN, or nearly does, and may invert its bands, so that gap's change may understate how far the edges move.", "The search can still miss a lower structure. In 91 settled defects of a random sample, twelve further random starting structures at each charge that they held lowered the least energy at some Fermi level by over 0.1 eV in 11, in r²SCAN's first supercell. The median of those falls was 0.4 eV (17% of the gap), and the largest 1.9 eV. Counting unstable charges too, 27 of 424 states fell by over 0.1 eV. This record's values include no such further random structures.", "To scale any error here, 0.1 eV is 12% of this crystal's gap in HSE06. The tests and other runs of ours that the methods' notes cite mostly used earlier builds of the programs."], "on r²SCAN+rVV10": ["At a charge of +2, HSE06's search found another spin lower, by up to 3.24 eV. That may not have been run or counted in r²SCAN, so its energy there may be too high, and a level wrong or missing.", "Aligned by the mean electrostatic potential, HSE06's valence-band top lies 0.18 eV below r²SCAN+rVV10's, and its conduction-band bottom level with r²SCAN+rVV10's, whose gap is 0.66 eV with the supercell's settings. Unless it is said below, a deep level stays put while those edges move, so its depth changes by that edge's shift.", "With r²SCAN+rVV10, VASP also relaxed the states that are stable or nearly so in a larger supercell, of 95 atoms whose images lie 15.2 Å apart, and corrected them likewise. That changed their energies by −0.36 eV at +1, −0.24 eV at 0 and −0.20 eV at −1. In that cell they and the perfect crystal were last relaxed with four k-points in place of one, which by itself changed their energies by up to 0.21 eV, except that a state with a trapped or a widely spread carrier kept one, and takes that change from a state without it. The results include those changes, while the structures are the first cell's. Any other charge takes the change of the nearest one that was repeated. Counting from the valence-band top, the first cell alone gave (0/−1) at 0.03 eV. A still larger cell might move the formation energy by up to as much again, either way.", "No positive state was found to be stable in the gap (though the crossing (+1/0) lies only 0.13 eV inside the valence band).", "At a charge of 0, with four unpaired electrons and 88% of the atoms' spin on one Mn, it has 6 Te at 2.76 to 3.14 Å, where Bi had 6 Te at 3.06 to 3.26 Å, and lies 0.3 Å off the site. At a charge of −1, with five unpaired electrons and 96% of the atoms' spin on one Mn, it has 6 Te at 2.89 to 3.16 Å, where Bi had 6 Te at 3.06 to 3.26 Å.", "Where Mn has a partly filled d or f shell, its levels are less sure, since r²SCAN misplaces such a shell. At a charge of +1 the defect misses being stable only because an empty level with a wide orbital is taken to move with the valence-band top. If that level is really the defect's own, the defect may turn positive in the gap after all.", "These numbers aren't settled, and are only for information. With the Fermi level at the valence-band top, the formation energy came out at 0.79 eV at a charge of +1.", "No formation energy is given at a charge of +4, +2 or −4, where the spin that lay lowest in PBEsol had some of its charge in a band, so that the one that was kept may be an excited state.", "With the Fermi level less than 0.12 eV below the conduction-band bottom its energy is below zero, so it would form until it had pushed the Fermi level back.", "The chemical potentials rest on energies at 0 K in r²SCAN+rVV10, by our DFT code, of the elements, the host and any competing phases, each relaxed within its symmetry and searched for lower magnetic states in small cells. Those phases were picked from lists of known and predicted crystals by earlier calculations and learned potentials' estimates, so one may have been missed. Unmeasured cells that seem to be only the host with a little of the guest weren't counted."], "on HSE06": ["Our DFT code then relaxed the perfect cell and nine of the defect's structures in HSE06, on the same lattice but without dispersion forces. The perfect cell's atoms moved by up to 0.03 Å, which gained 0.03 eV, and the defect's structures were given the same moves beforehand. The valence-band top and the gap of 0.86 eV are HSE06's by our DFT code for the crystal's own cell, whose atoms were relaxed likewise, but on a k-mesh and with its symmetry kept. That widened the gap by 0.02 eV.", "At each structure's end our DFT code searched for a lower electronic state, with the net spin free. The atoms were held in that search, so it can miss a state that is lower only once they have moved. At a charge of +2 the state that counts is that search's, with two unpaired electrons, and lies 3.24 eV below the state with no net spin from which the search began, which is part of its gain on relaxing. At a charge of −4 it found a state 2.32 eV lower, with a net moment of 4.0 μB, which isn't counted, since a carrier is in a band or a wide orbital there, which gains too much by exchange with itself in so small a cell.", "With r²SCAN+rVV10, VASP also relaxed the states that are stable or nearly so in a larger supercell, of 95 atoms whose images lie 15.2 Å apart, and corrected them likewise. That changed their energies by −0.36 eV at +1, −0.24 eV at 0 and −0.20 eV at −1. In that cell they and the perfect crystal were last relaxed with four k-points in place of one, which by itself changed their energies by up to 0.21 eV, except that a state with a trapped or a widely spread carrier kept one, and takes that change from a state without it. HSE06 wasn't run in that cell, and its energies at those charges are given the same changes. Any other charge takes the change of the nearest one that was repeated.", "As the Fermi level rises through the gap, the defect's charge goes from 0 to −1. (0/−1) isn't settled: at a charge of 0, a further hole may well be held like the one before it, but this method can't show by how much. It isn't known whether the defect can turn positive.", "Counting from the valence-band top, the study from r²SCAN+rVV10's energies, in HSE06's gap of 0.84 eV on r²SCAN's structure, has (0/−1) at 0.07 eV.", "At a charge of −1, with five unpaired electrons and 93% of the atoms' spin on one Mn, it has 6 Te at 2.91 to 3.18 Å, where Bi had 6 Te at 3.05 to 3.25 Å.", "In HSE06 some of the charge is in a band at a charge of +4, so that state is left out.", "The defect's own relaxation in HSE06 gained 3.38 eV at +2, 0.06 eV at +1, 0.04 eV at 0, 0.02 eV at −1 and 0.10 eV at −4.", "Where Mn has a partly filled d or f shell, its levels are less sure, since its starting structures and spins come from semilocal functionals, and a hybrid too can misplace such a shell.", "These further numbers aren't settled. By HSE06's own states, at +4, +2, +1, 0, −1 and −4, (0/−1) lies 0.14 eV inside the valence band."], "on DD-RSH-CAM": ["Our DFT code then relaxed the perfect cell and ten of the defect's structures in DD-RSH-CAM, on the same lattice but without dispersion forces. The perfect cell's atoms hardly moved. The valence-band top and the gap of 0.70 eV are DD-RSH-CAM's by our DFT code for the crystal's own cell, whose atoms were relaxed likewise, but on a k-mesh and with its symmetry kept. That hardly changed the gap. DD-RSH-CAM's share of exact exchange falls from 100% at short range to 4% at long range, which is the inverse of the crystal's electronic permittivity, and is half way between at 0.4 Å.", "At each structure's end our DFT code searched for a lower electronic state, with the net spin free. The atoms were held in that search, so it can miss a state that is lower only once they have moved. At a charge of −4 it found a state 4.84 eV lower, with a net moment of 4.0 μB, which isn't counted, since a carrier is in a band or a wide orbital there, which gains too much by exchange with itself in so small a cell.", "At a charge of 0 the defect was also relaxed from the structure and spin that it has in HSE06, which gave no clearly lower state that it holds tightly.", "With r²SCAN+rVV10, VASP also relaxed the states that are stable or nearly so in a larger supercell, of 95 atoms whose images lie 15.2 Å apart, and corrected them likewise. That changed their energies by −0.36 eV at +1, −0.24 eV at 0 and −0.20 eV at −1. In that cell they and the perfect crystal were last relaxed with four k-points in place of one, which by itself changed their energies by up to 0.21 eV, except that a state with a trapped or a widely spread carrier kept one, and takes that change from a state without it. DD-RSH-CAM wasn't run in that cell, and its energies at those charges are given the same changes. Any other charge takes the change of the nearest one that was repeated.", "As the Fermi level rises through the gap, the defect's charge goes from 0 to −1. (0/−1) isn't settled: at a charge of 0, a further hole may well be held like the one before it, but this method can't show by how much. It isn't known whether the defect can turn positive.", "Counting from the valence-band top, the study from r²SCAN+rVV10's energies, in HSE06's gap of 0.8 eV, has (0/−1) at 0.07 eV. That puts (0/−1) 0.78 eV below HSE06's conduction-band bottom.", "At a charge of −1, with five unpaired electrons and 95% of the atoms' spin on one Mn, it has 6 Te at 2.94 to 3.20 Å, where Bi had 6 Te at 3.06 to 3.26 Å.", "In DD-RSH-CAM some of the charge is in a band at a charge of +4, +2, +1 and 0, so those are left out.", "The defect's own relaxation in DD-RSH-CAM gained 0.05 eV at −1 and 0.52 eV at −4.", "Where Mn has a partly filled d or f shell, its levels are less sure, since its starting structures and spins come from semilocal functionals, and a hybrid too can misplace such a shell.", "These further numbers aren't settled. A state at a charge of 0 isn't counted, since some of the charge is in a band. If it is counted, then by DD-RSH-CAM's own states, at +4, +2, +1, 0, −1 and −4, (0/−1) lies 0.17 eV inside the valence band. The energy of so spread a hole depends on the cell. At its one k-point, the perfect crystal's highest filled level lies 0.32 eV below the valence-band top, and the hole gains up to 0.07 eV by exchange with itself."]}, "run_times": ["HSE06 single point, with a search for lower states, in our DFT code (50 atoms): 492 s on 8 vCPUs (Intel Xeon).", "HSE06 relaxation, with a search for lower states, in our DFT code, 10 runs (50 atoms): 384 to 3,438 s each on 8 vCPUs (AMD EPYC, Intel Xeon).", "HSE06 band edges of the host in our DFT code, 2 runs (5 atoms): 12 to 23 s each on 16 vCPUs (AMD EPYC, Intel Xeon).", "HSE06 relaxation of the host's own cell in our DFT code (5 atoms): 56 s on 8 vCPUs (Intel Xeon).", "DD-RSH-CAM single point, with a search for lower states, in our DFT code (50 atoms): 579 s on 8 vCPUs (Intel Xeon).", "DD-RSH-CAM relaxation, with a search for lower states, in our DFT code, 12 runs (50 atoms): 266 to 4,999 s each on 8 vCPUs (Intel Xeon).", "DD-RSH-CAM band edges of the host in our DFT code (5 atoms): 26 s on 16 vCPUs (Intel Xeon).", "DD-RSH-CAM relaxation of the host's own cell in our DFT code (5 atoms): 15 s on 8 vCPUs (AMD EPYC).", "HSE06 single point of a reference in our DFT code, 2 runs (2 to 29 atoms): 48 to 716 s each on 8 vCPUs (AMD EPYC, Intel Xeon).", "r²SCAN+rVV10 single point, with a search for lower states, in our DFT code, 3 runs (50 atoms): 132 to 397 s each on 8 vCPUs (AMD EPYC, Intel Xeon).", "r²SCAN+rVV10 single point of a reference in our DFT code, 2 runs (2 to 29 atoms): 7 to 79 s each on 8 vCPUs (AMD EPYC, Intel Xeon)."]}